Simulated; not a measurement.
{"formula": "CaF2", "space_group": "Fm-3m", "property": "a dopant's or impurity's charge states, levels and formation energy", "of": {"defect": "H on F's site"}, "series": ["Guests on F's site in CaF2 (Fm-3m)", "H on F's site in different crystals"], "results": {"r²SCAN": {"method": {"name": "r²SCAN supercell at one k-point, searched from several starting structures in PBEsol, corrected for its size, and set against HSE06's band edges, with the energies of the states that are stable or nearly so from a larger supercell of 117 atoms", "program": "VASP 6.6.1 for the supercells and the alignment of the band edges, and our DFT code for the host's permittivities, gap in HSE06 and competing phases, with our own scripts for the search, the relaxations and the size correction", "known_error": "As it's run here, against 16 measured levels of s and p elements on a site (12 in Si or Ge), this method was 0.09 eV off on average, or 7% of the gap (34% at worst), where guessing mid-gap is 31% off. That passed our mark. It gave no value for 2 more. The tests of the method as it's run here weren't blind: the calculation, and our rules for which values count, were refined after results on those cases had been seen, though nothing was fitted to them. Formation energies were checked only for 8 interstitial 3d metals in Si, and were 0.43 eV (16%) from measured ones on average, and mostly too low.", "formation_energies": "They are VASP's, all lowered by 0.04 eV, which is our DFT code's difference from it on single points at a charge of 0, each with its own elements. That is because VASP's PAW files here are lighter. At a charge of +2 the shifted energy still lies about 0.16 eV above our DFT code's."}, "values": {"host_band_gap_in_HSE06_eV": 9.44, "stable_charges": [2, 0, -2], "further_charges_may_be_stable": true, "transition_levels": [{"charges": "+2/0", "above_valence_band_eV": 4.4, "below_conduction_band_eV": 5.05}, {"charges": "0/-2", "above_valence_band_eV": 9.43, "below_conduction_band_eV": 0.02}], "formation_energy_with_fermi_level_at_valence_band_top_eV": {"+2": -8.73, "+1": -3.4, "0": 0.06, "-1": 9.51, "-2": 18.92}, "formation_energy_with_fermi_level_in_mid_gap_eV": 0.06, "growth_for_these_energies": {"favours_the_defect": "most", "chemical_potentials_from_elements_at_0_K_eV": {"H": -1.0, "F": -6.36}, "in_equilibrium_with": ["solid CaH₂ from the Materials Project"]}}, "bader_charges": {"method": "Bader's partition of r²SCAN's density in our DFT code, on VASP's structures and spins, in units of e. They are usually much smaller than formal charges.", "doubt": "For this defect, or for many in silicon, our DFT code warned of the partition, or left some electrons in basins without a nucleus. So all these charges may be far off.", "by_the_cell's_charge": {"+2": {"guest": 0.72, "atom_that_it_replaces": -0.85, "nearest_neighbours": [{"element": "F", "count": 2, "mean_charge": -0.8, "in_the_perfect_crystal": -0.85}]}, "0": {"guest": -0.73, "atom_that_it_replaces": -0.85, "nearest_neighbours": [{"element": "Ca", "count": 4, "mean_charge": 1.67, "in_the_perfect_crystal": 1.69}, {"element": "F", "count": 6, "mean_charge": -0.85, "in_the_perfect_crystal": -0.85}]}, "−2": {"guest": -0.72, "atom_that_it_replaces": -0.85, "nearest_neighbours": [{"element": "Ca", "count": 6, "mean_charge": 1.59, "in_the_perfect_crystal": 1.69}, {"element": "F", "count": 7, "mean_charge": -0.86, "in_the_perfect_crystal": -0.85}]}}}, "second_code": {"method": "Our DFT code repeated the stable states in r²SCAN as single points on VASP's structures and spins, with its own PAW files and its own energies of the elements. It then searched each for a lower electronic state, with the spin free and the atoms held. The structures, the band edges, any change in a larger supercell and any hydrogen-like estimate are taken from the first calculation, so those aren't checked.", "levels_above_valence_band": {"(+2/0)": {"VASP_eV": 4.4, "dft_eV": 4.48, "difference_as_percent_of_the_gap": 0.9}, "(0/−2)": {"VASP_eV": 9.43, "dft_eV": 9.41, "difference_as_percent_of_the_gap": -0.2}}, "formation_energy_from_the_elements_in_mid_gap": {"VASP_eV": 5.46, "dft_eV": 5.42, "difference_as_percent": -0.7}, "search_by_charge": {"+2": "It found no state more than 0.05 eV lower.", "0": "It found no state more than 0.05 eV lower.", "−2": "It found no state more than 0.05 eV lower."}}, "g0w0": {"method": "Our DFT code ran G₀W₀ from r²SCAN, without spin–orbit coupling, on the host's own cell, with a k-mesh of 4×4×4, and on the defect's closed shells, with the supercell's 60 sites and one k-point. A closed shell's quasiparticle gives the level with the atoms held, and our own code corrects that for the cell's size, taking its charge as a point. VASP's energy of the relaxation that follows is added where an electron leaves, and subtracted where one arrives. A level that takes several electrons at once is the mean of its steps. These levels weren't converged in the cell's size or checked against measurements, and a d or f level can depend strongly on the functional from which G₀W₀ starts.", "host's_gap_eV": 11.57, "levels": {"(+2/0)": {"r²SCAN's_level_as_percent_of_HSE06's_gap": 47, "G₀W₀'s_level_above_its_valence_band_eV": 5.96, "as_percent_of_its_gap": 51, "steps": [{"from_charge": 2, "to_charge": 1, "G₀W₀'s_level_with_the_atoms_held_eV": 10.64, "r²SCAN's_relaxation_energy_eV": 3.49, "change_in_a_larger_supercell_eV": -0.11}, {"from_charge": 0, "to_charge": 1, "G₀W₀'s_level_with_the_atoms_held_eV": 2.94, "r²SCAN's_relaxation_energy_eV": 1.9, "change_in_a_larger_supercell_eV": 0.04}]}}}}, "HSE06": {"method": {"name": "HSE06 supercell at one k-point, with the atoms relaxed from where r²SCAN left them after a search in PBEsol, and corrected for its size, with r²SCAN's changes of energy in a larger supercell of 117 atoms", "program": "Our DFT code, after the semilocal runs in VASP 6.6.1, with our own scripts for the search, the relaxations and the size correction", "known_error": "As it's run here, against 18 measured levels of s and p elements on a site (13 in Si or Ge), this method was 0.08 eV off on average, or 9% of the gap (36% at worst), and mostly too high, where guessing mid-gap is 32% off. That passed our mark. The tests of the method as it's run here weren't blind: the calculation, and our rules for which values count, were refined after results on those cases had been seen, though nothing was fitted to them."}, "values": {"host_band_gap_eV": 9.44, "stable_charges": [2, 0, -2], "transition_levels": [{"charges": "+2/0", "above_valence_band_eV": 4.65, "below_conduction_band_eV": 4.79}, {"charges": "0/-2", "above_valence_band_eV": 9.43, "below_conduction_band_eV": 0.01}]}}, "DD-RSH-CAM": {"method": {"name": "DD-RSH-CAM supercell at one k-point, with the atoms relaxed from where r²SCAN left them after a search in PBEsol, and corrected for its size, with r²SCAN's changes of energy in a larger supercell of 117 atoms", "program": "Our DFT code, after the semilocal runs in VASP 6.6.1, with our own scripts for the search, the relaxations and the size correction", "known_error": "As it's run here, against 16 measured levels of s and p elements on a site (13 in Si or Ge), this method was 0.10 eV off on average, or 10% of the gap (42% at worst), and mostly too high, where guessing mid-gap is 31% off. That passed our mark. It gave no value for 2 more. The tests of the method as it's run here weren't blind: the calculation, and our rules for which values count, were refined after results on those cases had been seen, though nothing was fitted to them."}, "values": {"host_band_gap_eV": 13.34, "stable_charges": [2, 0, -2], "transition_levels": [{"charges": "+2/0", "above_valence_band_eV": 7.49, "below_conduction_band_eV": 5.85}, {"charges": "0/-2", "above_valence_band_eV": 12.34, "below_conduction_band_eV": 1.0}]}}}, "agreement": "The functionals r²SCAN, HSE06 and DD-RSH-CAM agree that this defect can turn positive (a donor level) or negative (an acceptor level), and that it is stable at a charge of +2, 0 and −2. A level counts here however deep it is, and needn't dope the crystal. Further charges may be stable in r²SCAN. Of the levels that can be compared, (+2/0) differs most: r²SCAN, HSE06 and DD-RSH-CAM put it 47%, 49% and 56% of the way up their gaps, and differ by 9% of the gap. These results aren't independent: the hybrids start from r²SCAN's structures and spins, or from each other's, and try no other charge, and r²SCAN takes HSE06's band edges.", "formation_energy_from_the_elements_in_mid_gap": {"about": "The guest comes from its element at 0 K, and any atom that it replaces returns to its own, so no compound limits their chemical potentials. The Fermi level is in the middle of HSE06's gap, and each method has its own lowest charge there. The elements have r²SCAN's structures and magnetic orders in each method, but for weak moments and moves worth under 0.05 eV, and any change that r²SCAN found in a larger supercell is added in each. Unless it's noted otherwise, the r²SCAN and rev-vdW-DF2 values are VASP's, shifted by our DFT code's difference from it on single points in r²SCAN. The HSE06 value comes from the same code and supercells as its levels, with no dispersion forces. The rev-vdW-DF2 value comes from single points in VASP on r²SCAN's structures and spins, at each charge within 0.5 eV of the lowest in r²SCAN. HSE06's and rev-vdW-DF2's formation energies haven't been checked against measurements.", "r²SCAN": {"program": "VASP, shifted towards our DFT code", "charge": 0, "energy_eV": 5.42}, "HSE06": {"program": "our DFT code", "charge": 0, "energy_eV": 5.26, "by_charge_with_fermi_level_at_valence_band_top_eV": {"+2": -4.04, "0": 5.26, "−2": 24.12}}, "rev-vdW-DF2": {"program": "VASP, shifted towards our DFT code", "charge": 0, "energy_eV": 5.24}, "agreement": {"on_the_sign": "they agree", "spread_eV": 0.18, "spread_as_percent_of_the_mean_size": 3}}, "explaining_quantities": {"about": "These are for the first supercell, and the charges that came out stable, except those whose energy is only an estimate. Each functional relaxes from the last one's structure, and stops once it's predicted to gain under 8 meV more (16 in r²SCAN, after its first step), so distances may be a few hundredths of an Å off its own minimum, or still the last one's. One k-point can split bonds that should be equal, by as much as 6% for a soft centre in a narrow gap, and so a splitting of that size doesn't show a real distortion. A guest's move off its site may be false too. Orbitals are Kohn–Sham ones at the supercell's one k-point, which misses the band edges, and count from that functional's own valence-band top with no correction for the cell's charge, so they aren't transition levels. The nearest atoms needn't all be bonded.", "host_band_edges_on_r²SCAN's_structure_with_the_mean_potentials_aligned": {"r²SCAN": {"valence_band_top_eV": 0.0, "conduction_band_bottom_eV": 8.04}, "HSE06": {"valence_band_top_eV": -1.04, "conduction_band_bottom_eV": 8.41}}, "host_static_permittivity_in_r²SCAN_principal_values": [7.2, 7.2, 7.2], "r²SCAN": {"moments_and_shares": "within VASP's atomic spheres", "nearest_atoms_of_the_replaced_atom_Å": {"Ca": [2.35, 2.35, 2.35, 2.35], "F": [2.72, 2.72, 2.72, 2.72, 2.72, 2.72]}, "by_charge": {"+2": {"nearest_atoms_Å": {"F": [1.13, 1.15, 2.41, 2.69, 3.05, 3.16], "Ca": [2.22, 2.79, 2.92, 3.19]}, "guest_off_its_site_Å": 1.46, "largest_move_of_a_host_atom_Å": 1.12, "the_cell's_moment_μB": 0, "highest_filled_orbital": {"eV": -0.19, "percent_on_the_guest": 0}, "lowest_empty_orbital": {"eV": 8.0, "percent_on_the_guest": 2}}, "0": {"no_atom_moved_in_this_functional": true, "nearest_atoms_Å": {"Ca": [2.36, 2.36, 2.36, 2.36], "F": [2.7, 2.7, 2.7, 2.71, 2.71, 2.71]}, "guest_off_its_site_Å": 0.0, "largest_move_of_a_host_atom_Å": 0.02, "the_cell's_moment_μB": 0, "highest_filled_orbital": {"eV": 2.37, "percent_on_the_guest": 58}, "lowest_empty_orbital": {"eV": 8.61, "percent_on_the_guest": 1}}, "-2": {"nearest_atoms_Å": {"Ca": [2.4, 2.4, 2.42, 2.73, 2.77], "F": [2.46, 2.47, 2.49, 2.53, 2.55, 2.56, 2.66]}, "guest_off_its_site_Å": 2.14, "largest_move_of_a_host_atom_Å": 0.22, "the_cell's_moment_μB": 0, "highest_filled_orbital": {"eV": 7.14, "percent_on_the_guest": 3}, "lowest_empty_orbital": {"eV": 8.71, "percent_on_the_guest": 0}}}}, "HSE06": {"moments_and_shares": "Hirshfeld's and Voronoi's, in our DFT code", "nearest_atoms_of_the_replaced_atom_Å": {"Ca": [2.35, 2.35, 2.35, 2.35], "F": [2.72, 2.72, 2.72, 2.72, 2.72, 2.72]}, "by_charge": {"+2": {"nearest_atoms_Å": {"F": [1.12, 1.15, 2.45, 2.68, 3.05, 3.17], "Ca": [2.24, 2.76, 2.91, 3.21]}, "guest_off_its_site_Å": 1.44, "largest_move_of_a_host_atom_Å": 1.15, "the_cell's_moment_μB": 0, "highest_filled_orbital": {"eV": -0.19, "percent_on_the_guest": 0}, "lowest_empty_orbital": {"eV": 9.47, "percent_on_the_guest": 6}}, "0": {"no_atom_moved_in_this_functional": true, "nearest_atoms_Å": {"Ca": [2.36, 2.36, 2.36, 2.36], "F": [2.7, 2.7, 2.7, 2.71, 2.71, 2.71]}, "guest_off_its_site_Å": 0.0, "largest_move_of_a_host_atom_Å": 0.02, "the_cell's_moment_μB": 0, "highest_filled_orbital": {"eV": 2.83, "percent_on_the_guest": 75}, "lowest_empty_orbital": {"eV": 10.05, "percent_on_the_guest": 3}}, "-2": {"nearest_atoms_Å": {"Ca": [2.4, 2.41, 2.42, 2.71, 2.75], "F": [2.47, 2.47, 2.48, 2.55, 2.55, 2.56, 2.66]}, "guest_off_its_site_Å": 2.15, "largest_move_of_a_host_atom_Å": 0.22, "the_cell's_moment_μB": 0, "highest_filled_orbital": {"eV": 7.85, "percent_on_the_guest": 6}, "lowest_empty_orbital": {"eV": 10.07, "percent_on_the_guest": 1}}}}, "DD-RSH-CAM": {"moments_and_shares": "Hirshfeld's and Voronoi's, in our DFT code", "nearest_atoms_of_the_replaced_atom_Å": {"Ca": [2.35, 2.35, 2.35, 2.35], "F": [2.72, 2.72, 2.72, 2.72, 2.72, 2.72]}, "by_charge": {"+2": {"nearest_atoms_Å": {"F": [1.1, 1.13, 2.45, 2.66, 3.03, 3.15], "Ca": [2.26, 2.74, 2.88, 3.2]}, "guest_off_its_site_Å": 1.44, "largest_move_of_a_host_atom_Å": 1.16, "the_cell's_moment_μB": 0, "highest_filled_orbital": {"eV": -0.21, "percent_on_the_guest": 0}, "lowest_empty_orbital": {"eV": 13.39, "percent_on_the_guest": 5}}, "0": {"nearest_atoms_Å": {"Ca": [2.37, 2.37, 2.38, 2.38], "F": [2.7, 2.71, 2.71, 2.72, 2.72, 2.72]}, "guest_off_its_site_Å": 0.01, "largest_move_of_a_host_atom_Å": 0.02, "the_cell's_moment_μB": 0, "highest_filled_orbital": {"eV": 4.11, "percent_on_the_guest": 78}, "lowest_empty_orbital": {"eV": 13.99, "percent_on_the_guest": 2}}, "-2": {"nearest_atoms_Å": {"Ca": [2.46, 2.46, 2.47, 2.66, 2.68], "F": [2.49, 2.49, 2.5, 2.53, 2.54, 2.54, 2.6]}, "guest_off_its_site_Å": 2.23, "largest_move_of_a_host_atom_Å": 0.22, "the_cell's_moment_μB": 0, "highest_filled_orbital": {"eV": 9.68, "percent_on_the_guest": 6}, "lowest_empty_orbital": {"eV": 14.0, "percent_on_the_guest": 1}}}}}, "structure": {"host": {"relaxed_in": "r²SCAN", "relaxed_by": "our DFT code", "cell": {"a": 5.438}, "sites": [["Ca", "4a", 0, 0, 0], ["F", "8c", 0.25, 0.25, 0.25]], "starting_structure": "a measured one from the Crystallography Open Database"}, "defect_in_r²SCAN": {"supercell_vectors_Å": [[-2.719, 5.438, 8.157], [8.157, 5.438, 2.719], [-8.157, 5.438, -2.719]], "the_16_nearest_atoms_from_the_guest_by_charge_Å": {"+2": [["F", -0.73, -0.16, 0.85], ["F", 0.76, -0.19, -0.85], ["Ca", -0.59, -2.1, -0.41], ["F", -1.77, -0.44, -1.58], ["F", 0.96, 2.26, 1.11], ["Ca", 2.47, 1.26, -0.32], ["Ca", -0.45, 1.22, 2.62], ["F", 0.95, 2.38, -1.65], ["F", -1.81, 2.34, 1.12], ["Ca", -0.49, 1.06, -2.97], ["F", 0.88, -2.98, 1.08], ["Ca", -3.16, 1.06, -0.34], ["F", -1.8, 2.37, -1.62], ["F", 3.38, -0.31, 1.1], ["F", 0.92, -3.06, -1.7], ["F", 0.91, -0.32, 3.62]], "0": [["Ca", -1.36, -1.36, -1.36], ["Ca", 1.36, -1.36, 1.36], ["Ca", 1.36, 1.36, -1.35], ["Ca", -1.36, 1.36, 1.36], ["F", 0.0, 0.0, -2.7], ["F", -2.7, 0.0, 0.0], ["F", 0.0, -2.7, 0.0], ["F", 2.71, 0.0, 0.0], ["F", 0.0, 0.0, 2.71], ["F", 0.0, 2.71, 0.0], ["F", 0.0, -2.72, -2.72], ["F", -2.72, 0.0, -2.72], ["F", 0.0, 2.72, -2.72], ["F", -2.72, -2.72, 0.0], ["F", 2.72, 0.0, -2.72], ["F", 2.72, -2.72, 0.0]], "-2": [["Ca", -2.4, 0.06, 0.04], ["Ca", 0.06, -2.4, 0.03], ["Ca", 0.06, 0.05, -2.42], ["F", -1.29, -1.3, 1.65], ["F", -1.29, 1.64, -1.31], ["F", 1.68, -1.28, -1.32], ["F", -1.27, 1.56, 1.54], ["F", 1.58, -1.29, 1.53], ["F", 1.55, 1.57, -1.3], ["F", 1.55, 1.54, 1.51], ["Ca", 0.14, 0.12, 2.72], ["Ca", 0.12, 2.76, 0.1], ["Ca", 2.77, 0.14, 0.09], ["F", -1.24, -3.95, 1.46], ["F", -3.95, -1.23, 1.49], ["Ca", -2.54, -2.53, -2.55]]}}}, "notes": {"on all the methods": ["Charges from +2 to −2 were calculated, in a supercell of 60 atoms whose images lie 10.2 Å apart. There, at one mean-value k-point, away from Γ, VASP relaxed 64 defect structures with PBEsol, and then, with r²SCAN, the best at each charge that the defect held. A relaxation stops, often at its first step in the second functional, once it is predicted to gain under 4 meV more in the first or 8 meV in the second (16 after its first step), and that gain is counted. One that runs out of steps may have up to 50 meV left. The size correction (after Kumagai and Oba) uses a static permittivity of 7.2. Of the structures in PBEsol, 40 began from random distortions, at charges of +2, 0, −1 and −2. Where PBEsol left other forms near the best there, the lowest few were relaxed in r²SCAN too. Last, five in PBEsol began from the best structure of a nearby charge. That stage found no clearly lower state that is counted. Since the first supercell's size can decide between close structures, three more of them, at a charge of +2, were relaxed in r²SCAN in a larger one too. No clearly lower state came of that.", "At a charge of −2 it has moved so far that it is really an interstitial beside a vacancy.", "An electron that might trap itself beside it wasn't sought.", "Only the nearest neighbours are listed, so longer bonds may be left out.", "Every value leaves out spin–orbit coupling, which in r²SCAN hardly changes the host's gap.", "The host was relaxed with its symmetry kept. On a coarser k-mesh that both codes took, VASP's gap with the supercell's PAW files differs from our DFT code's in HSE06 by −0.006 eV (−0.1%), and in DD-RSH-CAM by −0.030 eV (−0.2%).", "DD-RSH-CAM's share of exact exchange comes from the electronic permittivity in r²SCAN, and wasn't made self-consistent. Fitted to the screening in the random-phase approximation on r²SCAN's bands, its inverse range is 1.51 Å⁻¹.", "The search can still miss a lower structure. In 91 settled defects of a random sample, twelve further random starting structures at each charge that they held lowered the least energy at some Fermi level by over 0.1 eV in 11, in r²SCAN's first supercell. The median of those falls was 0.4 eV (17% of the gap), and the largest 1.9 eV. Counting unstable charges too, 27 of 424 states fell by over 0.1 eV. This record's values include no such further random structures.", "To scale any error here, 0.1 eV is 1.1% of this crystal's gap in HSE06. The tests and other runs of ours that the methods' notes cite mostly used earlier builds of the programs."], "on r²SCAN": ["Aligned by the mean electrostatic potential, HSE06's valence-band top lies 1.04 eV below r²SCAN's, and its conduction-band bottom 0.37 eV above r²SCAN's, whose gap is 8.04 eV with the supercell's settings. Unless it is said below, a deep level stays put while those edges move, so its depth changes by that edge's shift.", "With r²SCAN, VASP also relaxed the states that are stable or nearly so in a larger supercell, of 117 atoms whose images lie 12.8 Å apart, and corrected them likewise. That changed their energies by +0.08 eV at +2, −0.04 eV at +1, 0.00 eV at 0, +0.06 eV at −1 and +0.04 eV at −2. The results include those changes, while the structures are the first cell's. Any other charge takes the change of the nearest one that was repeated. Counting from the valence-band top, the first cell alone gave (+2/0) at 4.44 eV; (0/−1) at 9.39 eV; (−1/−2) at 9.42 eV.", "The level (+2/0) takes more than one electron at once (negative U), and there the charge +1 lies 0.94 eV higher. The level (0/−2) takes more than one electron at once, but there the charge −1 lies 0.02 eV higher, so near that a negative U isn't shown.", "At a charge of 0, it has 4 Ca at 2.36 Å and 6 F at 2.70 Å, where F had 4 Ca at 2.35 Å and 6 F at 2.72 Å. At a charge of +2, it has 3 F at 1.13 to 2.69 Å and 1 Ca at 2.22 Å, where F had 4 Ca at 2.35 Å and 6 F at 2.72 Å (of which 3 Ca are now 2.79 to 3.87 Å away and 3 F are now 3.28 to 3.74 Å away), and lies 1.5 Å off the site, and one F atom has moved 1.1 Å towards the defect's site. At a charge of −2, it has 6 Ca at 2.40 to 2.78 Å and 7 F at 2.46 to 2.66 Å, where F had 4 Ca at 2.35 Å and 6 F at 2.72 Å (of which 1 Ca is now 4.40 Å away and 3 F are now 4.41 to 4.45 Å away), and lies 2.1 Å off the site.", "That near the conduction-band bottom, and at so high a charge, (0/−2) may not lie in the gap at all, given the error of the correction for the cell's size.", "F₂ and H₂ are taken as no richer than at 1000 K and 1 bar, and all else is at 0 K. With the Fermi level less than 4.37 eV above the valence-band top its energy is below zero, so it would form until it had pushed the Fermi level back.", "The level (0/−2) lies inside r²SCAN's own conduction band, and would leave the gap if it moved with that edge to HSE06's. HSE06 often makes so wide a gap too narrow, by a few tenths of an eV or, in the widest, by over 2 eV, so levels may lie further from one edge or both than is given, and one just inside the true gap may be missed. The edges' error also passes into the formation energies of charged states, and of those with a shallow or localised carrier.", "The chemical potentials rest on energies at 0 K in r²SCAN, by our DFT code, of the elements, the host and any competing phases, each relaxed within its symmetry and searched for lower magnetic states in small cells. Those phases were picked from lists of known and predicted crystals by earlier calculations and learned potentials' estimates, so one may have been missed. Unmeasured cells that seem to be only the host with a little of the guest weren't counted.", "The formation energy depends only on the difference between the two chemical potentials, and other pairs may give the same.", "Between the charges 0 and −2 this H's Bader charge changes by only 0.01 e, so the carriers that make that difference probably lie mostly on the host's atoms."], "on HSE06": ["Our DFT code then relaxed the perfect cell and five of the defect's structures in HSE06, on the same lattice. The perfect cell's atoms hardly moved. The valence-band top is the perfect cell's highest level, moved by HSE06's step from its k-point to the true top, and the gap of 9.4 eV is HSE06's by our DFT code.", "At each structure's end our DFT code searched for a lower electronic state, with the net spin free. The atoms were held in that search, so it can miss a state that is lower only once they have moved. For the states that count it found none more than 0.03 eV lower.", "With r²SCAN, VASP also relaxed the states that are stable or nearly so in a larger supercell, of 117 atoms whose images lie 12.8 Å apart, and corrected them likewise. That changed their energies by +0.08 eV at +2, −0.04 eV at +1, 0.00 eV at 0, +0.06 eV at −1 and +0.04 eV at −2. HSE06 wasn't run in that cell, and its energies at those charges are given the same changes. Any other charge takes the change of the nearest one that was repeated.", "As the Fermi level rises through the gap, the defect's charge goes from +2 to 0, then −2. (+2/0) lies 4.65 eV above the valence-band top and 4.79 eV below the conduction-band bottom. It takes more than one electron at once (negative U), and there the charge +1 lies 1.12 eV higher. (0/−2) lies 9.43 eV above the valence-band top and 0.01 eV below the conduction-band bottom. It takes more than one electron at once (negative U), and there the charge −1 lies 0.13 eV higher.", "Counting from the valence-band top, the study from r²SCAN's energies, in the same gap, has (+2/0) at 4.40 eV; (0/−2) at 9.43 eV.", "At a charge of 0, it has 4 Ca at 2.36 Å and 6 F at 2.70 Å, where F had 4 Ca at 2.35 Å and 6 F at 2.72 Å. At a charge of +2, it has 3 F at 1.12 to 2.68 Å and 1 Ca at 2.24 Å, where F had 4 Ca at 2.35 Å and 6 F at 2.72 Å (of which 3 Ca are now 2.76 to 3.86 Å away and 3 F are now 3.28 to 3.72 Å away), and lies 1.4 Å off the site, and one F atom has moved 1.1 Å towards the defect's site. At a charge of −2, it has 6 Ca at 2.40 to 2.75 Å and 7 F at 2.47 to 2.66 Å, where F had 4 Ca at 2.35 Å and 6 F at 2.72 Å (of which 1 Ca is now 4.42 Å away and 3 F are now 4.42 to 4.47 Å away), and lies 2.2 Å off the site.", "The defect's own relaxation in HSE06 gained 0.02 eV at +2, 0.01 eV at +1, 0.00 eV at 0, 0.01 eV at −1 and 0.02 eV at −2.", "That near the conduction-band bottom, and at so high a charge, (0/−2) may not lie in the gap at all, given the error of the correction for the cell's size.", "HSE06 often makes so wide a gap too narrow, by a few tenths of an eV or, in the widest, by over 2 eV, so levels may lie further from one edge or both than is given, and one just inside the true gap may be missed."], "on DD-RSH-CAM": ["Our DFT code then relaxed the perfect cell and five of the defect's structures in DD-RSH-CAM, on the same lattice. The perfect cell's atoms hardly moved. The valence-band top is the perfect cell's highest level, moved by DD-RSH-CAM's step from its k-point to the true top, and the gap of 13.3 eV is DD-RSH-CAM's by our DFT code. DD-RSH-CAM's share of exact exchange falls from 100% at short range to 46% at long range, which is the inverse of the crystal's electronic permittivity, and is half way between at 0.3 Å.", "At each structure's end our DFT code searched for a lower electronic state, with the net spin free. The atoms were held in that search, so it can miss a state that is lower only once they have moved. For the states that count it found none more than 0.03 eV lower.", "With r²SCAN, VASP also relaxed the states that are stable or nearly so in a larger supercell, of 117 atoms whose images lie 12.8 Å apart, and corrected them likewise. That changed their energies by +0.08 eV at +2, −0.04 eV at +1, 0.00 eV at 0, +0.06 eV at −1 and +0.04 eV at −2. DD-RSH-CAM wasn't run in that cell, and its energies at those charges are given the same changes. Any other charge takes the change of the nearest one that was repeated.", "As the Fermi level rises through the gap, the defect's charge goes from +2 to 0, then −2. (+2/0) lies 7.49 eV above the valence-band top and 5.85 eV below the conduction-band bottom. It takes more than one electron at once (negative U), and there the charge +1 lies 1.22 eV higher. (0/−2) lies 12.34 eV above the valence-band top and 1.00 eV below the conduction-band bottom. It takes more than one electron at once (negative U), and there the charge −1 lies 0.21 eV higher.", "Counting from the valence-band top, the study from r²SCAN's energies, in HSE06's gap of 9.4 eV, has (+2/0) at 4.40 eV; (0/−2) at 9.43 eV. That puts (+2/0) 5.05 eV and (0/−2) 0.02 eV below HSE06's conduction-band bottom.", "At a charge of 0, it has 4 Ca at 2.37 Å and 6 F at 2.71 Å, where F had 4 Ca at 2.35 Å and 6 F at 2.72 Å. At a charge of +2, it has 3 F at 1.10 to 2.66 Å and 1 Ca at 2.26 Å, where F had 4 Ca at 2.35 Å and 6 F at 2.72 Å (of which 3 Ca are now 2.74 to 3.87 Å away and 3 F are now 3.31 to 3.72 Å away), and lies 1.4 Å off the site, and one F atom has moved 1.2 Å towards the defect's site. At a charge of −2, it has 6 Ca at 2.46 to 2.70 Å and 7 F at 2.49 to 2.60 Å, where F had 4 Ca at 2.35 Å and 6 F at 2.72 Å (of which 1 Ca is now 4.54 Å away and 3 F are now 4.52 to 4.57 Å away), and lies 2.2 Å off the site.", "The defect's own relaxation in DD-RSH-CAM gained 0.06 eV at +2, 0.03 eV at +1, 0.00 eV at 0, 0.04 eV at −1 and 0.06 eV at −2.", "The following capture's numbers are only for information, and aren't settled, since one of its two states isn't counted as stable. At a charge of −2 the defect can capture a hole from the valence-band top, which frees 12.13 eV. The atoms then rearrange, by 3.0 amu^½ Å in mass-weighted distance, and give 1.41 eV to phonons, so the emission peaks at 10.72 eV. Of that relaxation, 0.64 eV is the correction for the cell's size, mostly for the ions' polarisation beyond it. The motion and its forces are only those within the cell. An atom moves by 1.5 Å or more, even to the nearest copy of the final structure. Any error in DD-RSH-CAM's gap passes into these energies. So this capture's relaxation probably includes a step from one well to another, which one pair of parabolas doesn't describe, and no phonon energy, Huang–Rhys factor, barrier or width is given. This capture is at the level (−1/−2), 12.13 eV above the valence-band top and 1.21 eV below the conduction-band bottom. That isn't among the levels above, since the state at a charge of −1 misses being stable by 0.21 eV where it comes nearest. In that state, with one unpaired electron and 69% of the atoms' spin on six Ca, it has 4 Ca at 2.27 to 2.33 Å and 6 F at 2.66 to 2.90 Å, where F had 4 Ca at 2.35 Å and 6 F at 2.72 Å.", "In our tests on seven alkali halides, DD-RSH-CAM's gap was within 0.45 eV of the measured one in five, and 0.8 and 1.3 eV too wide in the two fluorides. So this gap may be too wide, and levels may lie nearer one edge or both than is given."]}, "run_times": ["HSE06 single point, with a search for lower states, in our DFT code (60 atoms): 194 s on 8 vCPUs (AMD EPYC).", "HSE06 relaxation, with a search for lower states, in our DFT code, 6 runs (60 atoms): 82 to 624 s each on 8 vCPUs (AMD EPYC, Intel Xeon).", "HSE06 band edges of the host in our DFT code (3 atoms): 7 s on 16 vCPUs (AMD EPYC).", "DD-RSH-CAM single point, with a search for lower states, in our DFT code, 2 runs (60 atoms): 270 to 485 s each on 8 vCPUs (AMD EPYC, Intel Xeon).", "DD-RSH-CAM relaxation, with a search for lower states, in our DFT code, 7 runs (60 atoms): 139 to 1,674 s each on 8 vCPUs (AMD EPYC, Intel Xeon).", "DD-RSH-CAM band edges of the host in our DFT code (3 atoms): 8 s on 16 vCPUs (AMD EPYC).", "HSE06 single point of a reference in our DFT code, 2 runs (2 atoms): 5 s each on 8 vCPUs (AMD EPYC).", "r²SCAN single point, with a search for lower states, in our DFT code, 4 runs (60 atoms): 30 to 99 s each on 8 vCPUs (AMD EPYC, Intel Xeon).", "r²SCAN single point of a reference in our DFT code, 2 runs (2 atoms): 5 to 7 s each on 8 vCPUs (AMD EPYC, Intel Xeon).", "G₀W₀ of the host in our DFT code (3 atoms): 6 s on 16 vCPUs (AMD EPYC).", "G₀W₀ of a doped supercell in our DFT code, 2 runs (60 atoms): 143 to 238 s each on 16 vCPUs (Intel Xeon)."]}